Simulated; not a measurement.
{"formula": "Ti3WIr2", "space_group": "Cmmm", "property": "Mössbauer parameters", "of": {"nucleus": "193Ir"}, "method": {"name": "r²SCAN", "program": "dft", "known_error": "These runs use's own PAW data, which differ from the ground state's."}, "notes": ["Spin–orbit coupling is left out, which can move the gradients at and beside W and Ir. In our tests it moved some heavy elements' by next to nothing, and Bi's in Bi₂Se₃ by over half."], "values": {"sites": {"Ir": {"isomer_shift_mm_per_s": 1.33, "quadrupole_splitting_mm_per_s": 2.69, "Vzz_1e21_V_per_m2": 17.4, "asymmetry": 0.08, "Vzz_axis": "along c"}}}, "structure": {"cell": {"a": 4.403, "b": 13.183, "c": 3.109}, "sites": [["Ti", "2a", 0, 0, 0], ["Ti", "4i", 0, 0.3357, 0], ["W", "2c", 0.5, 0, 0.5], ["Ir", "4j", 0, 0.1683, 0.5]], "relaxed_in": "r²SCAN", "starting_structure": "a guess, made by putting other elements into another crystal's structure, and relaxing or resizing it with learned potentials"}, "ground_state": {"method": "r²SCAN", "program": "dft", "energy_above_hull_meV_per_atom": 0, "magnetic_order": "none"}, "notes_on_the_results": {"notes": ["The parameters are for atoms at rest. Velocities are for the γ ray of 73 keV. The splitting has the sign of eQVzz, for the ground level's tabulated quadrupole moment Q of +751 mb (Stone, IAEA, INDC(NDS)-0833, 2021).", "By Löwdin's projections in the DFT code, Ir's d orbitals hold 7.97 electrons, and dxy + dx²−y² − (dxz + dyz)/2 − dz² is +0.01, with z along the axis of Vzz. These counts move charge from anions to cations, so they compare only between sites with like neighbours, and to about 0.03 electron. A positive imbalance makes Vzz more positive, but uneven p orbitals, which aren't counted, often outweigh it.", "The isomer shift is against Ir metal, from the density at the nucleus by a straight line that is fitted to the measured shifts of 7 sites. So few sites make the known error itself unsure, and five of them are complex ions, which we calculated in salts of our own choice."]}, "run_times": {"this_property": ["r²SCAN single point with electric field gradients (6 atoms, 4,500 k-points): 3.4 min on 4 vCPUs (Intel Xeon).", "r²SCAN single point with electric field gradients on a coarser k-mesh as a check (6 atoms, 2,112 k-points): 31 s on 4 vCPUs (Intel Xeon).", "r²SCAN single point (6 atoms, 972 k-points): 26 s on 4 vCPUs (AMD EPYC).", "Together these used 17 vCPU-minutes."]}}